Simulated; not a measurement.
{"formula": "Mn2SiO4", "space_group": "Pnma", "property": "relaxed structure and ground state", "method": {"name": "BLYP", "program": "dft", "in_general": "The crystal is relaxed with density functional theory in a plane-wave PAW code, using BLYP, a GGA functional, with spin. DFT starts from a learned potential's guess (PET-MAD or PET-OMat) where that lies near the starting structure, and from the starting structure too where the guess goes far. A few collinear magnetic orders are tried wherever a moment survives, and the relaxation keeps the starting symmetry unless such an order lowers it. All this is at 0 K, for perfectly ordered crystals, without zero-point energy, spin–orbit coupling, a Hubbard U or long-range dispersion forces."}, "caution": "Some of these results are doubtful; see the notes after them.", "values": {"volume_Å3_per_atom": 12.14, "density_g_per_cm3": 3.95, "formation_energy_eV_per_atom": -2.056, "band_gap_eV": 1.36, "least_direct_gap_eV": 1.36, "magnetic_order": "antiferromagnetic", "net_spin_moment_μB_per_formula_unit": 0.0, "largest_atomic_spin_moment_μB": 4.15}, "structure": {"cell": {"a": 10.78, "b": 6.339, "c": 4.974}, "sites": [["Mn", "4a", 0, 0, 0], ["Mn", "4c", 0.2155, 0.25, 0.4861], ["Si", "4c", 0.403, 0.25, 0.9275], ["O", "4c", 0.0457, 0.25, 0.7112], ["O", "4c", 0.4062, 0.25, 0.2568], ["O", "8d", 0.1634, 0.5405, 0.2885]], "relaxed_in": "BLYP", "starting_structure": "a measured one from the Crystallography Open Database", "before_relaxation": {"space_group": "Pnma", "cell": {"a": 10.6, "b": 6.258, "c": 4.903}, "sites": [["Mn", "4a", 0, 0, 0], ["Mn", "4c", 0.2197, 0.25, 0.488], ["Si", "4c", 0.4034, 0.25, 0.9275], ["O", "4c", 0.044, 0.25, 0.711], ["O", "4c", 0.4069, 0.25, 0.2577], ["O", "8d", 0.1636, 0.5417, 0.2874]]}}, "measured": ["Measured at an unlisted temperature: a = 10.600 Å, b = 6.258 Å and c = 4.903 Å (Yamazaki and Toraya, Journal of Applied Crystallography, 1999; COD 9015849). The relaxed volume is 4.5% larger. In the measured cell, the relaxed fractional coordinates put every atom within 0.05 Å of its measured place."], "notes_on_the_results": {"notes": ["Relaxed Mn₂SiO₄: space group Pnma, 28 atoms in the primitive cell, 12.14 Å³ per atom, 3.95 g/cm³", "Neighbours: Mn1 has 6 O (2 at 2.20, 2 at 2.24 and 2 at 2.29 Å) [MnO₆ octahedron, angles 71 to 109°]. Mn2 has 6 O at 2.15 to 2.39 Å [MnO₆ octahedron, uneven bonds, angles 67 to 117°]. Si has 4 O (1 at 1.64, 2 at 1.66 and 1 at 1.69 Å) [SiO₄ tetrahedron, angles 103 to 115°]. O1 has 1 Si at 1.69 Å and 3 Mn (1 at 2.15 and 2 at 2.20 Å). O2 has 1 Si at 1.64 Å and 3 Mn (2 at 2.24 and 1 at 2.35 Å). O3 has 1 Si at 1.66 Å and 3 Mn (1 at 2.16, 1 at 2.29 and 1 at 2.39 Å). The shortest Mn–Si distance is 2.85 Å, Mn–Mn 3.17 Å and Si–Si 3.87 Å.", "Formation energy: −2.056 eV per atom, from α-Mn (space group I-43m, taken as ferrimagnetic, unlike the real metal), Si (space group Fd-3m) and O₂ molecules.", "Magnetism: antiferromagnetic, with no net moment. Spins are parallel out to 3.45 Å, and opposed in all of the Mn1–Mn2 pairs at 3.71 Å and in all at 3.80 Å. The spins form alternating (001) layers, 2.5 Å apart. The moments within atomic spheres, whose radii are about 0.4 of each atom's shortest bond and so grow with it, are Mn1 ±4.15, Mn2 ±4.10, O1 ±0.04, O2 ±0.09 μB.", "This is the lowest state found from 39 collinear starts. On the structure relaxed from parallel spins, rougher runs with fewer k-points give the states these energies in meV per Mn, by the share of pairs that are opposed: all of Mn1–Mn1 at 3.18 Å, half of Mn1–Mn2 at 3.75 Å and all of Mn1–Mn1 at 5.98 Å, −60; all of Mn1–Mn1 at 3.18 Å, half of Mn1–Mn2 at 3.75 Å and none of Mn1–Mn1 at 5.98 Å, −59; this order (none of Mn1–Mn1 at 3.18 Å and all of Mn1–Mn2 at 3.75 Å), −59; parallel, 0. With each relaxed and with the full k-points, this state lies 62 meV per Mn below parallel spins. The order that is lowest in the list has no final run to set against this one, so the pattern of the opposed spins is in doubt. The list leaves out further states, from −58 up.", "By our own fit to the orders' energies, the Mn1–Mn1 pairs at 3.18 Å favour opposed spins, yet this order has them parallel. So a non-collinear order, which this search leaves out, is likely to be lower.", "Band gap (BLYP): 1.36 eV, direct, at Γ. The valence bands are as high at the zone-boundary point k = (0.5, 0, 0), to within 0.01 eV. Here k is in the reciprocal axes of the conventional cell."], "on_the_method": {"caveats": ["The order that is lowest in the list has no final run to set against this one, so the pattern of the opposed spins is in doubt."]}}, "run_times": {"this_calculation": ["The learned potential PET-OMat, first guess at the structure, which DFT may not use (28 atoms): 11 s on 4 vCPUs (Intel Xeon).", "BLYP single point, 23 runs (28 atoms, spin-polarised): from 14 s to 72 s (both of those: 36 k-points, light settings) on 4 vCPUs, summing to 12 min.", "BLYP single point, 22 runs (spin-polarised): from 6 s (28 atoms, 36 k-points, light settings) to 84 s (56 atoms, 24 k-points, light settings) on 16 vCPUs, summing to 8.3 min.", "BLYP relaxation, 3 runs (28 atoms, spin-polarised): from 40 s (36 k-points, 7 steps) to 92 s (60 k-points, 9 steps) on 16 vCPUs (AMD EPYC), summing to 3.7 min.", "BLYP single point with band energies, 2 runs (28 atoms, 120 k-points, spin-polarised): 30 s (bands at 85 k-points) and 35 s (bands at 26 k-points) on 16 vCPUs.", "Together these used 4.3 vCPU-hours."]}}